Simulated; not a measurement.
{"formula": "Cr2O3", "space_group": "R-3c", "property": "the thermal expansion, the Grüneisen parameter, and the volume and bulk modulus when warm", "method": {"name": "quasi-harmonic phonons, starting from the crystal as relaxed in r²SCAN+U (U = 1 eV on Cr)", "program": "The DFT code; the learned potential PET-OMat", "settings": {"functional": "PBEsol", "axes": false}, "run_in": "PBEsol", "by_quantity": ["bulk modulus: PBEsol, Reuss's bound at 300 K, on the crystal relaxed again in that", "Grüneisen parameter: PBEsol, quasi-harmonic to first order, at 300 K, on the crystal relaxed again in that", "heat capacity: PBEsol, quasi-harmonic to first order, at constant pressure, with the electrons' part, if any, at 300 K, on the crystal relaxed again in that", "linear thermal expansion: PBEsol, quasi-harmonic to first order, at 300 K, on the crystal relaxed again in that; a mean over directions", "mean linear thermal expansion: PBEsol, quasi-harmonic to first order, on the crystal relaxed again in that; a mean over directions"], "in_general": "Phonons at a few wavevectors are calculated with the crystal pulled and pushed, after relaxing it in the chosen functional. Grüneisen's relation gives the expansion, at the volume of 0 K. Further anharmonicity and magnetic disorder are left out. For 50 simple crystals at 300 K, PBEsol and r²SCAN were typically 5–10% off measurement, and one time in ten a quarter off (Adachi, 2009; Corruccini and Gniewek, 1961; others). The DFT code gives the forces and stresses. Our own scripts take the compliance and the phonons by finite differences, and sum over the modes. Learned potentials, on structures that they relaxed, usually guide the choice of wavevectors and swelling.", "caveats": ["Learned potentials only chose its wavevectors and screened its stability.", "This first-order formula was chosen here over the full quasi-harmonic one because it matched measured expansions better, and this crystal may have been among those compared."]}, "structure": {"cell": {"a": 4.966, "c": 13.635}, "sites": [["Cr", "12c", 0, 0, 0.1525], ["O", "18e", 0.3057, 0, 0.25]], "relaxed_in": "r²SCAN+U (U = 1 eV on Cr)", "starting_structure": "a measured one from the Crystallography Open Database"}, "values": {"mean_linear_thermal_expansion_at_300_K_by_PBEsol_in_10⁻⁶/K": 4.5, "mean_linear_thermal_expansion_from_300_to_1000_K_by_PBEsol_in_10⁻⁶/K": 6.1, "mean_Grüneisen_parameter_at_300_K_by_PBEsol": 0.89, "thermal_pressure_coefficient_at_300_K_by_PBEsol_in_MPa/K": 2.86, "Reuss_bulk_modulus_at_300_K_by_PBEsol_in_GPa": "212.6 (and 217.9 at 0 K without vibrations)", "heat_capacity_at_constant_pressure_at_300_K_by_PBEsol_in_J/(K·mol_of_atoms)": 18.2, "volume_at_300_K_with_vibrations_by_PBEsol_in_Å³_per_atom": "9.38 (and 9.29 without them)", "mean_linear_thermal_expansion_at_300_K_in_the_full_quasi-harmonic_approximation_by_PBEsol_in_10⁻⁶/K": 4.5, "share_of_the_positive_part_of_the_expansion_at_300_K_that_modes_with_a_negative_Grüneisen_parameter_cancel_by_PBEsol_in_%": 5}, "notes_on_the_results": {"notes": ["Thermal expansion, quasi-harmonic to first order, in the DFT code with PBEsol, after relaxing the crystal again in that method, to 9.29 Å³ per atom. Its largest moment there is 2.11 μB, where r²SCAN+U gave 2.40. The phonons are frozen waves at 2 special wavevectors, in supercells of up to 40 atoms, with the crystal pulled and pushed by up to 0.8%. As a check, a set that samples the zone more coarsely (one special wavevector, in a supercell of 20 atoms) gives a mean coefficient of 4.7 × 10⁻⁶/K and a mean Grüneisen parameter of 0.93. Both sets were chosen by the learned potential PET-OMat, which gives 6.1 × 10⁻⁶/K for the mean coefficient, on a structure that the potential relaxed and DFT didn't.", "At 300 K the mean linear coefficient is 4.5 × 10⁻⁶/K. The mean coefficient is 0.6 at 100 K, 2.8 at 200 K, 5.4 at 400 K, 5.9 at 500 K, 6.4 at 700 K, 6.7 at 1000 K and 6.8 at 1300 K, and averages 6.1 from 300 to 1000 K. The modes and the stiffness are kept as at 0 K, so a real crystal's coefficient usually rises further when hot.", "At 300 K the coefficient is the mean Grüneisen parameter, 0.89, times the heat capacity, 3.22 J/(K cm³), over three times the bulk modulus, 213.6 GPa by Reuss's bound, all at the volume that zero-point motion gives at 0 K. The first two multiply to the thermal pressure coefficient, by which the pressure rises at fixed volume: 2.86 MPa/K. The full quasi-harmonic approximation, which lets the crystal soften as it swells and here, as a simplification, takes each frequency as a straight line in the strain, gives 4.5 × 10⁻⁶/K, and in insulators tends to overshoot.", "The lowest third of the modes, at 218 cm⁻¹ on average and with 79% of their kinetic energy on Cr, have a Grüneisen parameter of 0.37, and add 0.8 × 10⁻⁶/K to the mean coefficient. For the middle third (412 cm⁻¹, 69% on O) those are 0.93 and 1.6, and for the highest (578 cm⁻¹, 89% on O) 1.70 and 2.1. In the coarser set of wavevectors the parameters differ from these by up to 0.13, and the frequencies by up to 5%. Modes with a negative Grüneisen parameter cancel 5% of what the rest adds. In the coarser set that share is 0%.", "Zero-point motion changes the static crystal's volume by +0.74%, and warming to 300 K by a further +0.17%, which makes 9.38 Å³ per atom. That takes the bulk modulus from the static crystal's 217.9 GPa to 212.6. The heat capacity at 300 K is 18.2 J/(K·mol of atoms) at constant volume, and 18.2 at constant pressure.", "The calculated modes' frequencies follow, in cm⁻¹ at the volume of 0 K, with each one's Grüneisen parameter under an even pressure in brackets. At q = (0, 0, 3/4), which stands for 25.0% of the zone: 2 × 95 (0.65), 143 (1.18), 2 × 238 (0.17), 244 (0.37), 258 (1.28), 2 × 265 (0.41), 2 × 318 (0.57), 359 (1.18), 2 × 381 (0.68), 403 (0.90), 2 × 419 (0.70), 442 (0.93), 2 × 499 (1.43), 2 × 507 (1.47), 525 (1.25), 566 (1.05), 2 × 594 (2.08), 2 × 613 (2.03), 628 (1.78), 636 (1.83). At q = (0, 1/2, 1/4), which stands for 75.0% of the zone: 148 (−0.65), 167 (0.37), 173 (−0.57), 188 (−0.17), 207 (0.16), 223 (0.77), 237 (0.33), 276 (1.07), 276 (1.02), 296 (0.83), 336 (0.86), 341 (1.19), 381 (0.54), 387 (0.78), 403 (0.79), 409 (0.83), 431 (0.82), 439 (0.51), 491 (1.71), 502 (1.47), 515 (1.46), 524 (1.27), 540 (1.47), 548 (1.44), 573 (2.15), 582 (2.24), 614 (1.76), 618 (1.82), 625 (1.87), 639 (1.63). Here q is in the reciprocal axes of the conventional cell.", "In DFT the crystal is stable at the wavevectors that were calculated, near the volume that zero-point motion gives it, and hasn't been tested elsewhere. It is stable throughout the zone in the learned potential PET-OMat, on a structure that the potential relaxed and DFT didn't. Left out are defects, melting and other changes of phase, and any anharmonicity beyond the modes' shift with strain. The spins keep their order at 0 K, so what its loss does to the volume, which makes Invar and other magnets shrink, is left out too."]}, "run_times": {"this_calculation": ["PBEsol single point, 14 runs (10 atoms, spin-polarised): from 9 s to 30 s (both of those: 245 k-points) on 4 vCPUs (Intel Xeon), summing to 3.6 min.", "PBEsol single point, 38 runs (spin-polarised): from 28 s (20 atoms, 140 k-points) to 5.6 min (40 atoms, 72 k-points) on 16 vCPUs, summing to 58 min.", "PBEsol relaxation (10 atoms, 98 k-points, spin-polarised, 5 steps): 18 s on 4 vCPUs (Intel Xeon).", "The learned potential PET-OMat, relaxation, and quasi-harmonic phonons in supercells (10-atom unit cell): 30 s on 4 vCPUs (AMD EPYC).", "Together these used 16 vCPU-hours."]}}